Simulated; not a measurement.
{"formula": "GeS", "space_group": "Fddd", "property": "Bader charges", "method": {"name": "r²SCAN, with Bader's analysis of the density", "program": "our DFT code", "known_error": "In our tests on over 100 crystals, our DFT code's and VASP's mean charges of an element differed by 0.01 e in the median, and by about 0.3 e at most, in perchlorates, where our DFT code's match a calculation with all the electrons."}, "notes": ["A Bader charge is not an oxidation state: in a salt it's usually smaller, and in an alloy it also counts how the atoms share the space.", "Our own script averages the atoms' charges, and gives any maximum of the density on a bond between two like atoms of a non-metal or metalloid to those atoms."], "values": {"mean_charges_e": {"Ge": 0.9, "S": -0.9}, "mean_basin_volumes_Å3": {"Ge": 18.6, "S": 24.4}}, "structure": {"origin_choice": 2, "cell": {"a": 7.25, "b": 8.664, "c": 10.967}, "sites": [["Ge", "16e", 0.3596, 0.125, 0.125], ["S", "16f", 0.125, 0.3263, 0.125]], "relaxed_in": "r²SCAN", "starting_structure": "a calculated one from the Alexandria database"}, "ground_state": {"method": "r²SCAN", "program": "our DFT code", "energy_above_hull_meV_per_atom": 139, "magnetic_order": "none"}, "notes_on_the_results": {"notes": ["The remaining notes are on the crystal's structure and ground state.", "Another structure of this formula, a measured one (COD 2107064) in space group Pnma, whose strongest bonds, judged by their lengths, form layers, lies 95 meV per atom below the crystal.", "At its size, the gap in r²SCAN is typically 20 to 40% too narrow, by our tests, and can be under half the real one."]}, "run_times": {"this_property": ["Our DFT code, r²SCAN single point with Bader charges (8 atoms, 245 k-points): 12 s on 4 vCPUs (AMD EPYC)."]}}